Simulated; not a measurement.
{"material": "amorphous Zr₇₇Al₂₃ oxide", "family": "amorphous high-κ oxides", "design": {"base": "Zr", "second": "Al", "second_percent": 23, "third": null, "third_percent": 0, "fourth": null, "fourth_percent": 0, "nitrogen": 0}, "nominal_atomic_percent": {"Al": 7.97, "O": 65.34, "Zr": 26.69}, "method": "One cell of this glass, which learned potentials quenched from the melt and DFT then relaxed. One cell's values scatter about the glass's. Springs kept the hot anions from pairing. So fast a quench leaves more disorder than a real glass has, and the composition may really crystallise or unmix. VASP then calculated the cells in r²SCAN+rVV10 at one k-point, without spin. A cell counts as relaxed if no force is over 0.15 eV/Å. A learned potential proposes how the ions follow a strain or a field, and directions in which it slides are pinned. That can leave one cell's modulus a fifth too high. The moduli are Voigt's averages, an upper bound. Neighbours are counted within 1.32 times the cation's usual distance to its three nearest anions, and their means are over the cations. The mean bond length averages each kind of bond's median. The formation energy is from the elements' crystals and molecules, whose runs had their own cutoff and k-meshes, with no correction. The electrons' responses are plain r²SCAN's. The spectrum is of independent electrons on a finer mesh, with the empty bands raised by HSE06's shift. Tauc's line is fitted where α is 30,000 to 200,000 per cm, and no gap is given where it ends well below the cells' lowest transitions. The index is at 633 nm, from ε∞ in a finite field, with that spectrum's dispersion.", "check_against_measurements": {"summary": "Against measurements on dense films and bulk glasses of oxides and oxynitrides, this method's mean error, and its root-mean-square error in a change, were: density 1% low and 5% (45 cases); Young's modulus 18% low and 21% (29 cases); index 1% high and 3% (34 cases); dielectric constant κ 3% low and 37% (76 cases); Tauc gap 13% low and 23% (31 cases, and 1 with no value). Over amorphous materials of all sorts, they were 1% high and 2% for 50 bond lengths, and 1% high and 13% for 53 coordination numbers. No formation energy or thermal conductivity was compared.", "properties": {"density": {"bar": "met", "least_change_taken_as_resolved": "12%"}, "Young's modulus": {"bar": "missed, with an error in a change of 21% (23% among films), against a bar of 11% and 64% for predicting no change", "least_change_taken_as_resolved": "26%"}, "refractive index": {"bar": "missed, with an error in a change of 4.1% among films, against a bar of 3.5% and 19% for predicting no change", "least_change_taken_as_resolved": "7%"}, "dielectric constant κ": {"bar": "missed, with an error in a change of 37% (45% among films), against a bar of 15% and 90% for predicting no change", "least_change_taken_as_resolved": "57%"}, "Tauc gap": {"bar": "missed, with an error in a change of 23%, against a bar of 9% and 39% for predicting no change", "least_change_taken_as_resolved": "26%"}, "mean bond length": {"bar": "missed, with an error in a change of 2.7% among films, against a bar of 2% and 22% for predicting no change", "least_change_taken_as_resolved": "4%"}, "mean coordination number": {"bar": "missed, with an error in a change of 13% (15% among films), against a bar of 10% and 69% for predicting no change", "least_change_taken_as_resolved": "17%"}}}, "known_limit": "In the comparison with measurements, five of nine films with much La or Zr had a calculated κ of 1.6 to 1.8 times the measured one, though two of LaLuO₃ had a third too little. So a rise in κ that comes from adding either may not be real.", "atoms_in_the_cell": {"Al": 8, "O": 66, "Zr": 27}, "density_g_per_cm3": 4.951, "youngs_modulus_gpa": 149.5, "mean_coordination": 6.0, "mean_bond_length_angstrom": 2.074, "formation_energy_ev_per_atom": -3.57, "static_dielectric_constant": 18.715, "refractive_index": 2.068, "tauc_gap_ev": 5.347, "bulk_modulus_gpa": 130.339, "shear_modulus_gpa": 57.112, "electronic_dielectric_constant": 4.145, "hse06_gap_between_levels_at_gamma_ev": 5.378, "failures": [], "structure_from_the_learned_potential": {"cubic_cell_side_angstrom": 10.797, "positions_angstrom": {"Al": [[5.917, 8.381, 9.505], [6.291, 3.939, 1.159], [4.124, 10.192, 9.467], [7.225, 3.347, 4.411], [2.925, 7.04, 9.238], [5.852, 0.366, 4.77], [5.023, 6.33, 7.223], [2.266, 7.569, 6.318]], "O": [[5.862, 2.238, 8.284], [4.029, 6.047, 10.314], [6.424, 8.0, 0.346], [4.128, 8.447, 9.919], [10.794, 6.118, 3.869], [0.18, 10.441, 8.929], [1.236, 6.047, 6.121], [8.575, 0.936, 9.071], [9.473, 5.895, 9.652], [8.286, 3.572, 8.167], [8.562, 4.29, 4.96], [10.761, 3.812, 6.731], [1.402, 7.713, 9.913], [6.455, 7.275, 8.257], [5.271, 8.289, 2.739], [7.002, 9.775, 5.478], [10.322, 9.731, 4.844], [1.143, 8.92, 3.077], [3.873, 5.093, 6.345], [3.321, 7.208, 4.793], [3.388, 0.106, 8.018], [1.694, 0.791, 4.326], [9.273, 8.459, 10.286], [2.173, 9.347, 5.739], [4.321, 10.266, 4.561], [7.599, 10.565, 0.59], [9.467, 0.772, 6.509], [1.695, 4.653, 0.603], [2.804, 2.79, 5.713], [7.054, 2.427, 0.349], [9.146, 8.906, 7.474], [9.49, 1.4, 3.463], [4.693, 3.563, 0.5], [6.658, 0.137, 3.068], [8.276, 7.374, 2.269], [3.978, 2.013, 2.833], [0.847, 8.127, 7.399], [4.851, 0.576, 10.647], [0.792, 3.689, 2.848], [2.983, 4.793, 3.557], [5.933, 6.796, 5.742], [9.724, 1.431, 0.878], [7.196, 1.675, 4.98], [7.17, 5.213, 0.107], [2.472, 10.438, 10.354], [2.893, 7.216, 1.894], [1.197, 0.974, 7.029], [8.864, 7.369, 4.999], [0.2, 10.044, 1.023], [5.715, 4.86, 8.005], [3.153, 3.04, 8.258], [5.934, 9.995, 8.89], [2.163, 5.412, 8.716], [7.123, 3.254, 2.648], [3.579, 7.371, 7.584], [8.817, 6.298, 7.311], [8.944, 9.752, 2.864], [1.442, 1.511, 1.959], [5.5, 5.441, 2.391], [2.359, 2.26, 10.646], [0.206, 2.475, 9.389], [5.698, 3.966, 5.039], [9.768, 4.38, 1.206], [3.162, 9.958, 1.888], [0.084, 7.097, 1.517], [4.895, 1.319, 5.964]], "Zr": [[4.675, 5.627, 4.374], [8.594, 0.165, 4.828], [3.238, 4.109, 10.099], [1.783, 1.041, 9.017], [6.617, 1.114, 9.611], [7.941, 1.468, 1.917], [0.166, 9.965, 6.774], [10.204, 7.577, 8.743], [9.998, 7.97, 3.372], [9.537, 10.475, 10.391], [9.886, 5.477, 5.646], [7.591, 7.979, 6.399], [9.069, 6.126, 0.795], [2.363, 2.722, 3.694], [4.846, 3.164, 6.861], [1.704, 8.766, 0.823], [0.386, 2.971, 0.807], [3.256, 8.883, 3.661], [3.452, 1.059, 1.183], [1.937, 4.391, 7.001], [1.391, 5.594, 2.422], [0.286, 0.147, 2.942], [3.018, 0.493, 5.978], [7.091, 9.097, 2.029], [9.722, 2.302, 7.836], [4.848, 6.889, 1.202], [7.575, 5.234, 8.798]]}}, "structure_relaxed_by_dft": {"cubic_cell_side_angstrom": 10.78, "positions_angstrom": {"Al": [[5.895, 8.353, 9.499], [6.301, 3.936, 1.167], [4.119, 10.177, 9.439], [7.223, 3.347, 4.403], [2.913, 7.022, 9.222], [5.825, 0.362, 4.736], [4.998, 6.309, 7.223], [2.249, 7.545, 6.297]], "O": [[5.832, 2.209, 8.264], [4.046, 6.04, 10.282], [6.398, 7.981, 0.357], [4.103, 8.435, 9.903], [10.769, 6.147, 3.867], [0.193, 10.402, 8.917], [1.241, 6.006, 6.098], [8.585, 0.93, 9.079], [9.472, 5.864, 9.617], [8.25, 3.544, 8.144], [8.56, 4.291, 4.935], [10.721, 3.814, 6.734], [1.393, 7.698, 9.888], [6.426, 7.24, 8.256], [5.257, 8.219, 2.764], [6.978, 9.759, 5.453], [10.304, 9.726, 4.831], [1.145, 8.941, 3.065], [3.864, 5.085, 6.328], [3.298, 7.187, 4.785], [3.376, 0.091, 7.989], [1.682, 0.799, 4.322], [9.243, 8.404, 10.297], [2.155, 9.326, 5.74], [4.304, 10.232, 4.558], [7.595, 10.541, 0.584], [9.435, 0.741, 6.528], [1.742, 4.642, 0.613], [2.793, 2.792, 5.704], [7.068, 2.422, 0.347], [9.111, 8.892, 7.491], [9.477, 1.424, 3.499], [4.71, 3.536, 0.494], [6.592, 0.145, 3.031], [8.258, 7.39, 2.283], [3.999, 1.998, 2.853], [0.811, 8.08, 7.348], [4.856, 0.576, 10.613], [0.772, 3.686, 2.868], [2.982, 4.79, 3.533], [5.913, 6.79, 5.746], [9.736, 1.418, 0.919], [7.176, 1.674, 4.958], [7.173, 5.215, 0.117], [2.481, 10.437, 10.334], [2.882, 7.209, 1.884], [1.176, 0.997, 7.017], [8.852, 7.385, 5.013], [0.215, 10.025, 1.01], [5.673, 4.836, 8.018], [3.137, 3.008, 8.238], [5.926, 9.96, 8.865], [2.169, 5.392, 8.703], [7.139, 3.25, 2.644], [3.56, 7.356, 7.57], [8.773, 6.286, 7.3], [8.912, 9.787, 2.847], [1.477, 1.531, 1.96], [5.502, 5.39, 2.377], [2.37, 2.262, 10.621], [0.193, 2.474, 9.398], [5.715, 3.982, 5.042], [9.829, 4.456, 1.19], [3.202, 9.936, 1.874], [0.091, 7.124, 1.518], [4.879, 1.321, 5.925]], "Zr": [[4.678, 5.627, 4.363], [8.58, 0.171, 4.834], [3.265, 4.094, 10.068], [1.79, 1.052, 8.996], [6.622, 1.102, 9.589], [7.929, 1.457, 1.922], [0.169, 9.947, 6.768], [10.182, 7.55, 8.723], [9.978, 7.993, 3.377], [9.53, 10.44, 10.39], [9.868, 5.489, 5.635], [7.555, 7.974, 6.408], [9.064, 6.186, 0.772], [2.37, 2.732, 3.685], [4.835, 3.158, 6.84], [1.727, 8.756, 0.81], [0.396, 2.979, 0.793], [3.228, 8.861, 3.652], [3.476, 1.062, 1.184], [1.919, 4.352, 6.988], [1.369, 5.588, 2.412], [0.274, 0.184, 2.922], [3.008, 0.49, 5.958], [7.055, 9.085, 2.039], [9.712, 2.293, 7.822], [4.844, 6.849, 1.204], [7.553, 5.215, 8.782]]}}, "run_times": ["melt and quench on the learned potential PET-MAD-S 1.6 (with VASP's single points, to correct its pressure), 6 runs (98 to 101 atoms): 3,431 to 6,524 s each on 4 vCPUs (AMD EPYC, Intel Xeon).", "r²SCAN+rVV10 relaxation in VASP, 6 runs (98 to 101 atoms): 288 to 587 s each on 16 vCPUs (AMD EPYC, Intel Xeon).", "r²SCAN response to a field in VASP, 4 runs (101 atoms): 968 to 1,579 s each on 16 vCPUs (AMD EPYC, Intel Xeon).", "r²SCAN+rVV10 force constants in VASP, 4 runs (101 atoms): 435 to 635 s each on 16 vCPUs (AMD EPYC).", "r²SCAN+rVV10 elastic constants in VASP, 6 runs (98 to 101 atoms): 744 to 1,074 s each on 16 vCPUs (AMD EPYC, Intel Xeon).", "HSE06 levels in VASP, 4 runs (101 atoms): 163 to 270 s each on 16 vCPUs (AMD EPYC, Intel Xeon).", "r²SCAN optical spectrum in VASP, 4 runs (101 atoms): 669 to 889 s each on 16 vCPUs (AMD EPYC, Intel Xeon)."]}